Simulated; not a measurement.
{"formula": "K2Na2ThSe4", "space_group": "C2/m", "property": "electric field gradients and quadrupole couplings", "method": {"name": "r²SCAN+rVV10", "program": "dft", "known_error": "In our tests on 74 crystals, 83 quadrupole couplings of various elements lay typically 10% from the measured ones, and within 25% four times in five, though small ones can be far off."}, "notes": ["The gradients are for atoms at rest. Vzz is the tensor's principal value of largest size. A coupling is the size of eQVzz/h, for the isotope's tabulated quadrupole moment Q (Stone, IAEA, INDC(NDS)-0833, 2021). A site's number counts its element's sites in the structure's order.", "Spin–orbit coupling is left out, which can move the gradients at and beside Th. In our tests it moved some heavy elements' by next to nothing, and Bi's in Bi₂Se₃ by over half.", "We haven't compared a gradient at Th with measurement, so the known error doesn't cover it.", "The remaining notes are on the crystal's structure and ground state.", "The gap in r²SCAN+rVV10 is typically 20 to 30% too narrow, by our tests."], "caution": "Some of these results are doubtful; see the notes after them.", "values": {"sites": {"K": {"Vzz_1e21_V_per_m2": 2.27, "asymmetry": 0.28, "isotope": "39K", "quadrupole_coupling_size_MHz": 3.3, "highest_NQR_line_MHz": 1.67}, "Na": {"Vzz_1e21_V_per_m2": -0.68, "asymmetry": 0.9, "Vzz_axis": "towards a neighbouring Se", "isotope": "23Na", "quadrupole_coupling_size_MHz": 1.71, "highest_NQR_line_MHz": 0.965}, "Th": {"Vzz_1e21_V_per_m2": 17.1, "asymmetry": 0.74, "isotope": "229Th", "quadrupole_coupling_size_MHz": 1284, "highest_NQR_line_MHz": 354}, "Se1": {"Vzz_1e21_V_per_m2": -3.01, "asymmetry": 0.3}, "Se2": {"Vzz_1e21_V_per_m2": -3.41, "asymmetry": 0.57}}}, "structure": {"cell": {"a": 15.258, "b": 4.451, "c": 11.037, "beta": 127.64}, "sites": [["K", "4i", 0.175, 0, 0.7909], ["Na", "4i", 0.3494, 0, 0.6205], ["Th", "2a", 0, 0, 0], ["Se", "4i", 0.2173, 0, 0.2929], ["Se", "4i", 0.4302, 0, 0.103]], "relaxed_in": "r²SCAN+rVV10", "starting_structure": "a calculated one from the Alexandria database"}, "ground_state": {"method": "r²SCAN+rVV10", "program": "dft", "energy_above_hull_meV_per_atom": 56, "magnetic_order": "none"}, "notes_on_the_results": {"notes": ["Where the asymmetry is near 1, Vzz's sign and axis say little."]}, "run_times": {"this_property": ["r²SCAN+rVV10 single point with electric field gradients (9 atoms, 135 k-points): 54 s on 4 vCPUs (Intel Xeon)."]}}